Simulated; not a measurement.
{"formula": "CdPaTaO6", "space_group": "P-31c", "property": "relaxed structure and formation energy", "method": {"name": "r²SCAN", "program": "dft", "known_error": "On compounds of Pa to Cm in our tests, with or without rVV10, it missed over 50 measured formation enthalpies by 0.07 to 0.08 eV per atom and 147 volumes by 2.2% on average. Its competing phases and elements may have used any of our builds. Put on one zero, their energies agreed within 0.13 meV per atom in nine of ten, but about one magnetic run in fifty ended in another state."}, "notes": ["A learned potential took the relaxation's first steps, and DFT finished it. No distortion of lower symmetry was looked for, except any that an order of spins or orbitals brings, so the crystal may be unstable against one.", "The values with spin–orbit coupling rest on a further run, with no atom moved. All the others leave it out. With Pa to Cm we haven't tested the coupling's effect on the formation energy against measurement, and it can differ much between functionals and between programs.", "The hull is built from a list of measured and predicted phases of these elements, in the same method. Most of those were relaxed by a learned potential and then loosely by DFT, which in a few left the potential's cell as it was.", "In our tests the cohesive energies of 22 transition metals missed by 0.4 eV per atom on average, and a compound carries its elements' errors in proportion.", "In our tests the cohesive energies of Th to Cm missed by up to 1 eV per atom.", "Our list of phases has no other structure of this formula, so none was compared.", "Few compounds of Pa have been made, so a missing competing phase is likelier than usual.", "Protactinium has no stable isotope, so this crystal is radioactive.", "Where empty 5f levels set the gap, that in r²SCAN can be far narrower than a hybrid functional's, and we haven't tested it against measurement.", "With spin–orbit coupling a gap in r²SCAN is usually too narrow, so it needn't be nearer the real one than the gap without."], "structure": {"cell": {"a": 5.604, "c": 9.19}, "sites": [["Cd", "2b", 0, 0, 0], ["Pa", "2c", "1/3", "2/3", 0.25], ["Ta", "2d", "2/3", "1/3", 0.25], ["O", "12i", 0.0248, 0.3713, 0.6359]], "relaxed_in": "r²SCAN", "before_relaxation": {"source": "a calculated one from the Alexandria database", "space_group": "P-31c", "cell": {"a": 5.642, "c": 9.416}, "sites": [["Cd", "2b", 0, 0, 0], ["Pa", "2c", "1/3", "2/3", 0.25], ["Ta", "2d", "2/3", "1/3", 0.25], ["O", "12i", 0.0234, 0.3719, 0.6374]]}}, "values": {"formation_energy_eV_per_atom": -2.936, "energy_above_hull_meV_per_atom": 104, "cohesive_energy_eV_per_atom": 6.54, "band_gap_eV": 3.66, "gap_is_direct": false, "least_direct_gap_eV": 3.67, "density_g_per_cm3": 8.24, "volume_Å3_per_atom": 13.89, "magnetic_order": "none", "formation_energy_with_spin_orbit_eV_per_atom": -2.946, "band_gap_with_spin_orbit_eV": 3.51, "least_direct_gap_with_spin_orbit_eV": 3.51, "dimensions_of_bonding": 3, "is_polar": false, "nearest_neighbours_Å": {"Ta–O": 1.99, "Pa–O": 2.18, "Cd–O": 2.37}, "neighbours": {"Cd": "6 O at 2.37 Å [CdO₆ octahedron, angles 85 to 95°]", "Pa": "6 O at 2.18 Å [PaO₆ octahedron, angles 74 to 99°]", "Ta": "6 O at 1.99 Å [TaO₆ octahedron, angles 82 to 95°]", "O": "1 Ta at 1.99 Å, 1 Pa at 2.18 Å and 1 Cd at 2.37 Å"}, "shortest_distances_of_other_pairs_Å": {"Pa–Ta": 3.24, "Cd–Pa": 3.97, "Cd–Ta": 3.97}, "lowest_mixture_of_other_formulas": [{"formula": "CdPa2O6", "space_group": "Immm", "share_of_atoms": 0.5, "formation_energy_eV_per_atom": -3.33, "structure_is_by_analogy": true}, {"formula": "CdTa2O6", "space_group": "Pbcn", "share_of_atoms": 0.5, "formation_energy_eV_per_atom": -2.75, "structure_is_from": "the Materials Project"}], "energy_above_that_mixture_meV_per_atom": 104}, "notes_on_the_results": {"notes": ["Through its 6 O, Cd shares corners with 6 Pa and 6 Ta. Through its 6 O, Pa shares edges with 3 Ta, and corners with 6 Cd. Through its 6 O, Ta shares edges with 3 Pa, and corners with 6 Cd.", "The formation energy is relative to hcp Cd, tetragonal Pa, bcc Ta and O₂ molecules.", "No moments survive from a start with parallel spins.", "The band gap is indirect, from Γ to a point near k = (0.65, −0.31, 0.45). The least direct gap lies at Γ. Here k is in the reciprocal axes of the conventional cell."]}, "run_times": {"relaxation_and_ground_state": ["The learned potential PET-MAD, first guess at the structure, which DFT may not use (18 atoms): 16 s on 4 vCPUs (AMD EPYC).", "r²SCAN single point, 3 runs (18 atoms): from 12 s (24 k-points) to 20 s (196 k-points) on 4 vCPUs (Intel Xeon), summing to 48 s.", "r²SCAN relaxation (18 atoms, 48 k-points, 7 steps): 19 s on 4 vCPUs (Intel Xeon).", "r²SCAN single point with band energies (18 atoms, 48 k-points, bands at 51 k-points): 10 s on 16 vCPUs (Intel Xeon).", "r²SCAN single point with band energies, 2 runs (18 atoms, 48 k-points): 17 s (bands at 21 k-points) and 19 s (bands at 33 k-points) on 4 vCPUs (Intel Xeon).", "r²SCAN+SOC single point with band energies, 2 runs (18 atoms, 24 k-points): 9 s (bands at 10 k-points) and 17 s (with a search for the band edges over many further k-points) on 16 vCPUs (Intel Xeon).", "Together these used 18 vCPU-minutes."]}}